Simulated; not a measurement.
{"series": "Guests put into the same voids of amorphous W₅₀Si₂₀N₃₀, in which only the guest changes", "guest": "Si", "host": "amorphous W₅₀Si₂₀N₃₀", "what": "One extra Si atom, put in turn into each cell's roomiest void and the roomiest that lies 4.5 Å or more from that, and the lowest way that was found out of the place in which it comes to rest. That can be the site of a host atom, which it has pushed away. These are single hops, often uphill or with neighbours moving too, and not a path across the film.", "method": "Plane-wave PAW DFT in our DFT code, in neutral cells at the host's own lattice, with a Gaussian smearing of 0.1 eV and no vibrational terms. r²SCAN relaxed the atoms to about 0.025 eV/Å, and ran climbing-image elastic bands to 0.06, at the one k-point (¼, ¼, ¼) and without the program's default test that a top has only one unstable direction. Its energies are single points with a search for lower electronic states, on a shifted 2×2×2 mesh, with a smooth cutoff centred on 510 eV, and are extrapolated to no smearing. PBEsol and RPBE have the same structures, scaled to the host's volume in that functional, with no relaxation or search of their own, so a very low barrier can come out negative. They start from r²SCAN's state, or for a foreign guest from V to Ni afresh, with a moment on it.", "search": "The learned potential PET-MAD-S 1.6 let the guest fall, up to six times, to any lower state that it found within 2 Å or behind a barrier under 0.3 eV. It then pulled it in up to 16 directions until it rested in a well 2 Å or more away, and relaxed up to six of those paths. r²SCAN ran up to four of the lowest. From r²SCAN's start, another learned potential then made bands to up to 32 points around the guest, and r²SCAN ran up to three of the lowest. Where r²SCAN met a lower start, both searches proposed again from there, for up to six rounds in all. r²SCAN's lowest band from the last start that moves the guest 1.8 Å or more is given, with any that ends in a well preferred. In 1 of the voids a like guest's result pointed to a much lower path or site, so its path, or its whole structure with this guest in its place, was tried too, with more rounds from any lower start. ", "definitions": "The solution energy is the cell's with the guest, less the host's and that of an atom of the guest's element. Where the host relaxed to a lower state once the guest was taken out, that state is the reference (host_settled_by_eV). The barrier is the path's top over its start, and the top over the element is the sum of those two. Any settling of the glass along the path counts in its top and end. An element's reference is its crystal, relaxed in each functional: diamond-type Si. A rate is (kT/h) exp(−barrier/kT), with that prefactor assumed, for a guest that is already at the start. It ignores the hop back, and so is no rate of diffusion. Neighbours lie within 0.45 Å of the sum of the two covalent radii. Charges and volumes are Bader's, and are null where the program warned of unstable basins at or beside the guest, and for Be, whose charges proved erratic. Moments are Hirshfeld's, and in a host that is otherwise no magnet a small one on the cell alone may be an artefact. atoms_near lists those within 3.6 Å of the guest, by their x, y and z from it in Å. band is at the one k-point, and gives each image's distance of the guest from its start in Å, and its energy in eV. Of the other bands, an unfinished one was usually stopped as too high, so its top is no saddle, and one to no well ends under 0.05 eV below its top. band's_warnings are the program's own codes. estimated_change_at_a_relaxed_volume_eV comes from the pressures and the bulk modulus, and isn't included in any value.", "lab_check": "This missed its check. It rests on three loose measurements of Cu's activation energy, with a mark of 25% on average. The last probably includes the energy of solution, and our mean top over the element is 58% under it. We found no value that we could use for amorphous Ta–N, Ta–Si–N, Ti–Si–N, W–N or a carbide. In 32 scored cases in metallic glasses the same barrier was on average 53% off, and too low in all. So these single hops' barriers and rates shouldn't be taken for those of long-range diffusion. No solution energy was checked.", "known_errors": "Sites differ, so in nitrides and carbides a case's mean solution energy has a standard error of about 0.24 eV (34% of its typical size), and its mean barrier one of 0.23 eV (18%). In other hosts those are 0.16 eV (26%) and 0.18 eV (16%). A missed path leaves a barrier too high, and a missed site leaves a solution energy too high and usually its barrier too low. A settling of the glass that no run exposed counts as binding, and leaves a solution energy too low. The later rounds of the search lowered the first round's top by over 0.1 eV in 161 of 791 voids. In 5% of hops the motion across the top is chiefly the host's, so the barrier of the guest's own step may differ. In 15 cases, a search twice as hard from another seed moved 90 solution energies by a mean of 0.24 eV (31% of their mean size): 22 down and 14 up by over 0.1 eV, and at worst by 2.0. It moved 88 barriers by a mean of 0.29 eV (22% of their mean size): 22 down and 24 up by over 0.1 eV, and at worst by 2.5. It moved those 15 cases' mean barriers by a mean of 0.16 eV (12% of their mean size). Going from the one k-point to the mesh moved 1309 barriers of voids and vacancies by a mean of 0.05 eV (5% of their mean size), and a 3×3×3 mesh then moved 16 voids' barriers by a mean of 0.02 eV (1% of their mean size). VASP's r²SCAN, on the same structures, differed from 23 barriers by a mean of 0.005 eV (0.5% of their mean size). The test of a top's order left 13 voids' barriers unchanged, 12 of them in metallic glasses. Three more, in trial cells of nitrides, gave no comparison, as the repeat found a lower start. No larger cell was tried.", "note": "These cells have only 0.4 to 0.9 N beside each Si, against 2.2 to 3.2 in our W–Si–N glasses with more N. So fast a quench may leave too few Si–N bonds, and the effect on these values is untested.", "the_host": {"cells": "3 periodic cells with no surface, chosen from four or five for a low energy and no strong Bragg peak, though so small a cell can be partly ordered or demixed. Learned potentials quenched them from the melt (NEP89, under 1 GPa, at about 8 and 30 K/ps; PET-MAD-S 1.6 at about 200 K/ps), with springs to keep hot anions from pairing. The learned PET-MAD-S 1.6 annealed each briefly and kept whichever of 340 or more local disturbances, swaps of unlike atoms among them, lowered it, and r²SCAN relaxed it to about zero stress. Such a glass can still settle further, and a deposited film can be more porous, less pure or crystalline.", "atoms_in_a_cell": {"N": 33, "Si": 22, "W": 55}, "in_r²SCAN_without_spin": {"density_g_cm3": 13.04, "one_cell's_rough_bulk_modulus_GPa": 250, "states_at_the_Fermi_level_per_eV_and_atom": 0.35, "mean_Bader_charges_e": {"N": -1.6, "Si": 0.22, "W": 0.87}}}, "over_the_voids": {"top_over_the_element_eV": {"count": 6, "mean": {"r²SCAN": 1.5, "PBEsol": 1.02, "RPBE": 1.36}, "r²SCAN's_range": [0.74, 2.3], "r²SCAN's_standard_error": 0.24, "methods'_agreement_beyond_0.05_eV": {"on_each_member's_sign": {"agree": 6, "disagree": 0}, "on_each_pair's_order": {"agree": 12, "disagree": 1, "too_close_to_tell": 2}}}}, "voids": [{"cell": 1, "top_over_the_element_eV": {"r²SCAN": 0.74, "PBEsol": 0.33, "RPBE": 0.62}, "in_r²SCAN": {"start's_distance_from_the_void_Å": 0.8, "at_the_start": {"neighbours": {"Si": {"count": 1, "shortest_Å": 2.51, "mean_Å": 2.51}, "W": {"count": 6, "shortest_Å": 2.43, "mean_Å": 2.58}}, "charge_e": -0.3, "volume_Å³": 14.0, "moment_μB": 0.0, "atoms_near": "W -1.99 0.73 -1.18; Si 0.51 1.95 -1.50; W 2.20 -0.77 -1.03; N 2.38 -0.14 1.01; W -0.31 -1.33 -2.21; W -1.87 -1.62 0.85; W 1.12 -1.61 1.76; W 1.92 1.75 0.50; N -0.78 -2.57 -0.68; N -0.03 -0.38 2.84; Si -2.63 0.94 1.25; Si -0.24 2.56 1.75"}, "host_atoms_displaced_over_1_Å_at_the_start": {"N": 1}, "rise_in_the_cell's_pressure_on_insertion_GPa": 2.33, "estimated_change_at_a_relaxed_volume_eV": {"solution_energy": -0.08, "barrier": 0.03}, "at_the_top": {"neighbours": {"Si": {"count": 1, "shortest_Å": 2.45, "mean_Å": 2.45}, "W": {"count": 6, "shortest_Å": 2.39, "mean_Å": 2.6}}, "charge_e": -0.03, "volume_Å³": 12.8, "moment_μB": 0.0, "atoms_near": "N -0.26 -0.45 2.25; W -1.95 0.60 -1.24; Si 0.48 1.82 -1.57; N 2.30 -0.26 1.03; W 2.13 -0.91 -1.05; W 1.91 1.67 0.42; W -0.35 -1.43 -2.21; W -1.91 -1.68 0.83; W 1.10 -1.82 1.77; N -0.82 -2.66 -0.68; Si -0.28 2.47 1.74; Si -2.75 0.89 1.14; W 1.30 0.79 2.98"}, "moving_most_across_the_top": "N, 2.3 Å from the guest", "at_the_end": {"neighbours": {"Si": {"count": 2, "shortest_Å": 2.29, "mean_Å": 2.31}, "W": {"count": 5, "shortest_Å": 2.35, "mean_Å": 2.51}}, "charge_e": -0.31, "volume_Å³": 13.0, "moment_μB": 0.0}, "jump_Å": 2.08, "neighbours_left_behind": 4, "other_atoms_that_moved_over_1_Å": ["N 1.1"], "band": [[0.0, 0.0], [0.1, 0.5], [0.3, -0.03], [0.4, 0.06], [1.1, 0.16], [1.6, 0.36], [2.1, 0.28]], "band's_warnings": ["neb_end_point"], "other_bands'_tops_eV": ["0.95 (to no well)", "1.93 (unfinished)", "2.34 (unfinished)", "0.95 (unfinished)", "1.40 (unfinished)"], "moved_with_spin": false, "rise_in_the_cell's_pressure_from_start_to_top_GPa": -0.38}}, {"cell": 1, "doubts": ["Some of these results are doubtful; see the notes after them."], "top_over_the_element_eV": {"r²SCAN": 1.82, "PBEsol": 1.66, "RPBE": 1.72}, "host_settled_by_eV": {"r²SCAN": 1.08}, "in_r²SCAN": {"start's_distance_from_the_void_Å": 0.2, "at_the_start": {"neighbours": {"N": {"count": 3, "shortest_Å": 1.8, "mean_Å": 1.86}, "Si": {"count": 1, "shortest_Å": 2.49, "mean_Å": 2.49}, "W": {"count": 4, "shortest_Å": 2.5, "mean_Å": 2.7}}, "charge_e": 1.82, "volume_Å³": 7.6, "moment_μB": 0.0, "atoms_near": "N 1.72 0.47 0.26; N 0.58 -1.77 0.23; N -0.48 1.76 -0.48; Si -1.95 -1.15 -1.04; W -1.26 -1.57 1.48; W -0.75 0.77 -2.38; Si -0.28 0.66 2.58; W 0.94 2.33 1.05; W 2.58 -1.39 -0.42; Si 1.68 -0.26 -2.69; N -2.80 -0.18 1.52; Si -1.92 2.58 0.18; W 2.87 1.47 -1.12; W -0.20 -3.47 -0.45"}, "host_atoms_displaced_over_1_Å_at_the_start": {"W": 1}, "rise_in_the_cell's_pressure_on_insertion_GPa": 0.69, "estimated_change_at_a_relaxed_volume_eV": {"solution_energy": 0.01, "barrier": -0.08}, "at_the_top": {"neighbours": {"N": {"count": 2, "shortest_Å": 1.68, "mean_Å": 1.69}, "Si": {"count": 1, "shortest_Å": 2.42, "mean_Å": 2.42}, "W": {"count": 5, "shortest_Å": 2.35, "mean_Å": 2.84}}, "charge_e": 1.84, "volume_Å³": 7.8, "moment_μB": 0.0}, "moving_most_across_the_top": "N, 3.6 Å from the guest", "at_the_end": {"neighbours": {"N": {"count": 2, "shortest_Å": 1.73, "mean_Å": 1.75}, "Si": {"count": 1, "shortest_Å": 2.64, "mean_Å": 2.64}, "W": {"count": 6, "shortest_Å": 2.52, "mean_Å": 2.85}}, "charge_e": 1.43, "volume_Å³": 9.2, "moment_μB": 0.0}, "jump_Å": 2.26, "neighbours_left_behind": 5, "other_atoms_that_moved_over_1_Å": ["W 2.0", "N 1.4"], "band": [[0.0, 0.0], [0.1, 0.1], [0.6, 0.91], [1.2, 1.33], [1.5, 1.62], [1.7, 1.91], [2.0, 1.4], [2.2, 0.94], [2.3, 0.35]], "other_bands'_tops_eV": ["2.67", "2.74", "2.82", "2.56 (to no well)", "3.09 (to no well)", "2.67 (unfinished)"], "moved_with_spin": false, "rise_in_the_cell's_pressure_from_start_to_top_GPa": 1.96}, "notes_on_the_results": {"doubts": ["The host settled by 1.1 eV around this guest, so its cell is no longer quite the one that other guests met."]}}, {"cell": 2, "top_over_the_element_eV": {"r²SCAN": 0.87, "PBEsol": 0.28, "RPBE": 0.7}, "in_r²SCAN": {"start's_distance_from_the_void_Å": 0.3, "at_the_start": {"neighbours": {"Si": {"count": 2, "shortest_Å": 2.4, "mean_Å": 2.43}, "W": {"count": 6, "shortest_Å": 2.55, "mean_Å": 2.65}}, "charge_e": -0.33, "volume_Å³": 14.6, "moment_μB": 0.0, "atoms_near": "Si -0.99 0.74 2.05; Si 0.76 2.32 -0.35; W 2.32 0.49 -0.94; W -0.60 -2.08 1.35; N -0.36 -2.44 -0.74; W -1.82 1.90 -0.08; W -0.37 0.51 -2.61; W -2.12 -1.46 -0.82; N 1.28 -0.64 -2.38; W 1.71 -2.05 -0.84; N -2.98 0.24 -0.34; N 2.81 1.06 1.04; N 1.42 -2.71 1.10; Si 0.78 -0.36 3.44; N -1.84 -0.94 -2.91; W -3.16 -0.44 1.62"}, "host_atoms_displaced_over_1_Å_at_the_start": {}, "rise_in_the_cell's_pressure_on_insertion_GPa": 0.42, "estimated_change_at_a_relaxed_volume_eV": {"solution_energy": 0.0, "barrier": -0.02}, "at_the_top": {"neighbours": {"N": {"count": 1, "shortest_Å": 2.13, "mean_Å": 2.13}, "Si": {"count": 2, "shortest_Å": 2.4, "mean_Å": 2.45}, "W": {"count": 4, "shortest_Å": 2.49, "mean_Å": 2.72}}, "charge_e": 0.14, "volume_Å³": 14.4, "moment_μB": 0.0, "atoms_near": "N 1.73 1.23 -0.17; Si -2.10 0.84 0.81; W 1.23 0.50 -2.11; Si -0.26 -0.13 2.47; W 1.00 1.84 1.60; N 0.24 -2.73 -0.15; W -1.80 -2.18 0.14; Si -0.62 2.19 -1.78; W 0.53 -1.97 -2.09; W 3.23 -0.05 0.11; W 2.26 -2.43 0.03; N -1.55 -2.22 -1.95; W 0.14 -2.71 1.96; N -0.01 -0.47 -3.46; Si 2.44 -1.08 2.28"}, "moving_most_across_the_top": "the guest", "at_the_end": {"neighbours": {"N": {"count": 1, "shortest_Å": 1.97, "mean_Å": 1.97}, "Si": {"count": 2, "shortest_Å": 2.45, "mean_Å": 2.53}, "W": {"count": 7, "shortest_Å": 2.64, "mean_Å": 2.8}}, "charge_e": 0.29, "volume_Å³": 13.5, "moment_μB": 0.0}, "jump_Å": 2.2, "neighbours_left_behind": 4, "other_atoms_that_moved_over_1_Å": [], "band": [[0.0, 0.0], [0.4, 0.17], [0.9, 0.57], [1.4, 0.73], [1.7], [2.0, 0.78], [2.2, 0.73]], "other_bands'_tops_eV": ["0.84", "1.65 (unfinished)", "1.79 (unfinished)"], "moved_with_spin": false, "rise_in_the_cell's_pressure_from_start_to_top_GPa": 0.68}}, {"cell": 2, "top_over_the_element_eV": {"r²SCAN": 1.63, "PBEsol": 0.85, "RPBE": 1.55}, "in_r²SCAN": {"start's_distance_from_the_void_Å": 1.7, "at_the_start": {"neighbours": {"N": {"count": 1, "shortest_Å": 1.88, "mean_Å": 1.88}, "Si": {"count": 1, "shortest_Å": 2.35, "mean_Å": 2.35}, "W": {"count": 6, "shortest_Å": 2.53, "mean_Å": 2.76}}, "charge_e": 0.41, "volume_Å³": 13.9, "moment_μB": 0.0, "atoms_near": "N 1.23 1.39 0.35; Si 1.19 -1.87 -0.80; W -1.88 0.15 1.68; W -0.18 -0.71 -2.47; W 0.53 1.08 2.34; W 1.31 -1.69 1.79; W 1.57 1.82 -1.70; N -2.50 1.73 0.56; W 3.05 0.37 0.37; Si -0.70 1.65 -2.95; W -3.32 0.54 -0.81; N -2.73 -0.80 -2.11; N -1.50 -3.19 -0.47; W -1.57 -2.87 1.48"}, "host_atoms_displaced_over_1_Å_at_the_start": {"N": 2, "W": 1}, "rise_in_the_cell's_pressure_on_insertion_GPa": 1.56, "estimated_change_at_a_relaxed_volume_eV": {"solution_energy": -0.05, "barrier": 0.03}, "at_the_top": {"neighbours": {"N": {"count": 1, "shortest_Å": 1.76, "mean_Å": 1.76}, "Si": {"count": 1, "shortest_Å": 2.26, "mean_Å": 2.26}, "W": {"count": 6, "shortest_Å": 2.54, "mean_Å": 2.69}}, "charge_e": 0.58, "volume_Å³": 12.7, "moment_μB": 0.0, "atoms_near": "N 0.95 1.41 0.46; Si -0.46 -2.20 -0.22; W -0.37 -0.90 -2.35; W 0.19 0.97 2.46; W 1.22 1.77 -1.63; W -2.14 -0.08 1.68; W 0.84 -1.80 1.90; W 2.73 0.23 0.51; N -2.80 1.51 0.60; W 2.40 -0.74 -2.08; Si -1.09 1.45 -2.86"}, "moving_most_across_the_top": "Si, 2.3 Å from the guest", "at_the_end": {"neighbours": {"Si": {"count": 1, "shortest_Å": 2.34, "mean_Å": 2.34}, "W": {"count": 6, "shortest_Å": 2.42, "mean_Å": 2.62}}, "charge_e": -0.27, "volume_Å³": 14.2, "moment_μB": 0.0}, "jump_Å": 2.21, "neighbours_left_behind": 4, "other_atoms_that_moved_over_1_Å": ["Si 2.5"], "band": [[0.0, 0.0], [0.2, 0.36], [0.3, 1.88], [0.4, 2.35], [0.8, 2.05], [1.2, 1.43], [1.5, 1.21], [2.0, 1.05], [2.1, 0.74], [2.2, 0.62], [2.2, 0.51]], "other_bands'_tops_eV": ["2.35", "2.35", "2.36", "1.68 (to no well)", "3.66 (unfinished)", "4.78 (unfinished)"], "moved_with_spin": false, "rise_in_the_cell's_pressure_from_start_to_top_GPa": -0.64}}, {"cell": 3, "top_over_the_element_eV": {"r²SCAN": 2.3, "PBEsol": 1.68, "RPBE": 2.08}, "in_r²SCAN": {"start's_distance_from_the_void_Å": 1.1, "at_the_start": {"neighbours": {"Si": {"count": 2, "shortest_Å": 2.33, "mean_Å": 2.5}, "W": {"count": 6, "shortest_Å": 2.42, "mean_Å": 2.68}}, "charge_e": -0.21, "volume_Å³": 13.8, "moment_μB": 0.0, "atoms_near": "Si 0.46 -2.26 0.32; W -2.22 0.65 -0.71; W 0.72 1.00 -2.23; W 1.32 -0.75 2.09; W -1.27 0.56 2.26; Si -0.45 2.55 -0.60; W -0.81 -1.74 -1.95; N 2.22 -1.60 0.54; N -1.20 0.28 -2.64; Si 0.93 2.32 1.52; N 2.54 0.49 -1.38; N 0.79 1.05 2.71; W 2.24 -1.56 -1.55; Si -2.81 -1.60 0.80; N -2.73 1.61 1.22; W 2.52 2.38 -0.39"}, "host_atoms_displaced_over_1_Å_at_the_start": {"Si": 1}, "rise_in_the_cell's_pressure_on_insertion_GPa": 1.11, "estimated_change_at_a_relaxed_volume_eV": {"solution_energy": -0.03, "barrier": -0.01}, "at_the_top": {"neighbours": {"Si": {"count": 3, "shortest_Å": 2.34, "mean_Å": 2.46}, "W": {"count": 7, "shortest_Å": 2.45, "mean_Å": 2.78}}, "charge_e": -0.11, "volume_Å³": 13.2, "moment_μB": 0.0, "atoms_near": "Si -0.45 -2.27 0.36; W 0.43 0.64 -2.32; Si -0.84 2.21 -0.66; W -2.47 0.19 -0.68; W 1.02 -1.21 2.05; Si 0.56 1.97 1.60; N 2.26 0.12 -1.44; W -1.54 0.14 2.26; N 0.50 0.62 2.70; N 1.96 -1.97 0.54; W 2.08 1.94 -0.38; N -1.49 -0.07 -2.61; W 1.93 -1.92 -1.49; W -1.13 -2.10 -2.04; N -2.98 1.16 1.22"}, "moving_most_across_the_top": "Si, 2.3 Å from the guest", "at_the_end": {"neighbours": {"N": {"count": 2, "shortest_Å": 1.78, "mean_Å": 1.89}, "Si": {"count": 2, "shortest_Å": 2.4, "mean_Å": 2.53}, "W": {"count": 4, "shortest_Å": 2.51, "mean_Å": 2.73}}, "charge_e": 1.17, "volume_Å³": 10.8, "moment_μB": 0.0}, "jump_Å": 2.51, "neighbours_left_behind": 7, "other_atoms_that_moved_over_1_Å": ["Si 1.6", "W 1.4", "N 1.1"], "band": [[0.0, 0.0], [0.5, 0.41], [0.7, 0.14], [0.9, -0.49], [1.9, -0.8], [1.9, -0.68], [1.7, -0.04], [2.2, 0.04], [2.4, 0.09], [2.7, -0.06], [2.5, -0.54]], "band's_warnings": ["neb_end_point"], "other_bands'_tops_eV": ["0.41", "0.41", "0.41", "0.97 (unfinished)", "1.28 (unfinished)"], "moved_with_spin": false, "rise_in_the_cell's_pressure_from_start_to_top_GPa": 0.13}}, {"cell": 3, "top_over_the_element_eV": {"PBEsol": 1.3, "RPBE": 1.51}, "in_r²SCAN": {"start's_distance_from_the_void_Å": 0.3, "at_the_start": {"neighbours": {"N": {"count": 2, "shortest_Å": 1.95, "mean_Å": 2.03}, "Si": {"count": 2, "shortest_Å": 2.44, "mean_Å": 2.52}, "W": {"count": 7, "shortest_Å": 2.45, "mean_Å": 2.66}}, "charge_e": 0.46, "volume_Å³": 10.7, "moment_μB": 0.0}, "host_atoms_displaced_over_1_Å_at_the_start": {}, "rise_in_the_cell's_pressure_on_insertion_GPa": 1.5, "estimated_change_at_a_relaxed_volume_eV": {"solution_energy": -0.05, "barrier": -0.05}, "at_the_top": {"neighbours": {"Si": {"count": 1, "shortest_Å": 2.19, "mean_Å": 2.19}, "W": {"count": 8, "shortest_Å": 2.37, "mean_Å": 2.75}}, "charge_e": null, "moment_μB": 0.0, "atoms_near": "Si 1.02 -0.50 1.87; W -0.26 0.41 -2.32; W -0.26 2.39 -0.11; W 1.22 -2.11 -0.46; W -2.50 0.91 -0.12; N -1.41 1.74 1.54; N -0.80 -2.64 -0.23; W 2.22 0.85 -1.57; W 2.12 1.89 1.01; W -1.56 -1.83 -1.94; W -0.72 -2.45 1.78; N -2.90 -1.05 -0.60; W 0.01 1.79 3.00; W 3.33 -0.69 0.87"}, "moving_most_across_the_top": "the guest", "at_the_end": {"neighbours": {"Si": {"count": 1, "shortest_Å": 2.22, "mean_Å": 2.22}, "W": {"count": 6, "shortest_Å": 2.39, "mean_Å": 2.48}}, "charge_e": null, "moment_μB": 0.0}, "jump_Å": 2.07, "neighbours_left_behind": 7, "other_atoms_that_moved_over_1_Å": [], "band": [[0.0, 0.0], [0.3, 0.1], [0.7, 0.44], [1.1, 0.64], [1.6, 0.42], [1.9, 0.14], [2.1, -0.03]], "other_bands'_tops_eV": ["0.65", "0.65", "1.42 (unfinished)"], "moved_with_spin": false, "rise_in_the_cell's_pressure_from_start_to_top_GPa": 0.69}}], "run_times": ["a search for paths on the learned potential PET-MAD-S 1.6 (111 atoms): 2,301 s on 16 vCPUs (Intel Xeon).", "r²SCAN relaxations and elastic bands in our DFT code, for a guest in a void, 18 runs (111 atoms): 27 to 157 s each on one H100.", "searches for saddles and their ends with a learned potential, and not DFT, 8 runs (111 atoms): 57 to 172 s each on one shared H100.", "searches for lower electronic states, and single points in r²SCAN, PBEsol and RPBE, in our DFT code, 7 runs (110 to 111 atoms): 28 to 89 s each on one H100.", "a search for paths on the learned potential PET-MAD-S 1.6, 3 runs (111 atoms): 1,496 to 2,130 s each on 4 vCPUs (AMD EPYC).", "r²SCAN relaxation of an element's crystal in our DFT code (2 atoms): 6 s on 8 vCPUs (AMD EPYC).", "PBEsol relaxation of an element's crystal in our DFT code (2 atoms): 5 s on 8 vCPUs (AMD EPYC).", "RPBE relaxation of an element's crystal in our DFT code (2 atoms): 6 s on 8 vCPUs (AMD EPYC).", "searches for lower electronic states, and single points in r²SCAN, PBEsol and RPBE, in our DFT code, 3 runs (110 atoms): 29 to 40 s each on one H200."]}